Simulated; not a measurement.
{"formula": "Sc6InAl", "space_group": "P4/mmm", "property": "orbital make-up of the electronic states", "method": {"name": "r²SCAN, with Löwdin's projections of the states", "program": "our DFT code", "known_error": "In our tests on 61 crystals, our DFT code and VASP agreed within 0.05 eV on a centre and 1 point on a share nine times in ten, but another choice of orbitals often changes a share by 10 to 60% of itself, and typically moves a centre by 0.1 eV, or by 0.3 for an early metal's d and 0.7 for a metal's p."}, "notes": ["Our DFT code projects the states on free atoms' orbitals, made orthogonal by Löwdin's method, and our own script averages over energy, so counts and shares are approximate.", "A shell's centre is the mean energy of the middle 80% of its filled states, over all its element's atoms, and its marks are the means around their 10% and 90% points. Its count includes its share of the bonds, so a formally empty shell has one too.", "Energies are from the Fermi level, and states are counted down to −17 eV. A shell may have gaps between its marks, so its centre is a mean and needn't be a level. Weight in a distant band can pull a mark far out, and the centre too.", "Densities of states are of both spins, and are converged to about 5%, except beside narrow peaks and in dips. Those at the Fermi level are averaged over about 0.1 eV, so beside a steep edge they take in its tail.", "The rest of the states lies in shells that aren't named, such as most elements' outer s, or in no orbital, as between the atoms. Most metals' empty p shells aren't projected on, so their neighbours' counts and shares take in part of that weight.", "The d shell of Sc is wide enough to take in part of the neighbours' states, so its weight in the filled states and at the Fermi level can be too high.", "These states are calculated without spin–orbit coupling, which would split In 5p.", "The remaining notes are on the crystal's structure and ground state.", "r²SCAN can give a metal moments that are too large, or that the real one lacks, and can choose the wrong order."], "structure": {"cell": {"a": 4.484, "c": 8.966}, "sites": [["Sc", "1a", 0, 0, 0], ["Sc", "1b", 0, 0, 0.5], ["Sc", "4i", 0, 0.5, 0.255], ["In", "1c", 0.5, 0.5, 0], ["Al", "1d", 0.5, 0.5, 0.5]], "relaxed_in": "r²SCAN", "starting_structure": "a calculated one from the Alexandria database"}, "values": {"filled_shells": {"Sc 3d": {"electrons_per_atom": 1.8, "centre_eV": -1.07, "lower_mark_eV": -3.1, "upper_mark_eV": -0.2}, "In 5s": {"electrons_per_atom": 1.2, "centre_eV": -5.91, "lower_mark_eV": -6.9, "upper_mark_eV": -3.6}, "In 5p": {"electrons_per_atom": 2.9, "centre_eV": -1.93, "lower_mark_eV": -3.6, "upper_mark_eV": -0.8}, "Al 3p": {"electrons_per_atom": 2.8, "centre_eV": -1.83, "lower_mark_eV": -3.5, "upper_mark_eV": -0.8}}, "states_at_the_fermi_level_per_eV_per_atom": 0.67, "mean_states_per_eV_per_atom_in_ranges_from_the_fermi_level": {"−1.5 to 0 eV": 1.01, "−0.3 to 0 eV": 0.99, "0 to 0.3 eV": 0.75, "0 to 1.5 eV": 1.11}, "shares_at_the_fermi_level_percent": {"Sc 3d": 83, "Al 3p": 3, "In 5p": 3, "the rest": 11}, "states_at_the_fermi_level_per_eV_per_atom_of_its_element": {"Sc 3d": 0.74, "In 5s": 0.003, "In 5p": 0.15, "Al 3p": 0.18}}, "ground_state": {"method": "r²SCAN", "program": "our DFT code", "energy_above_hull_meV_per_atom": 27, "magnetic_order": "ferromagnetic"}, "notes_on_the_results": {"notes": ["Within 1.5 eV of the Fermi level the density of states, per eV and atom and averaged over about 0.1 eV, is highest (1.81) at +0.95 eV. It stays above half of that from +0.38 to +1.38 eV. Within 1.5 eV of the Fermi level it is lowest (0.58) at the lower end of that range."]}, "run_times": {"this_property": ["Our DFT code, r²SCAN single point with density of states (8 atoms, 256 k-points, 1,800-point k-mesh for the density of states, spin-polarised): 23 s on 16 vCPUs (AMD EPYC)."]}}